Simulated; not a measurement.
{"property": "migration barrier of a dopant or an impurity", "host": "ZrSiO4", "host_structure": "zircon-type", "guest": "Fe", "defect": "interstitial Fe", "charge": 3, "unpaired_electrons": 5, "choice_of_charge": "A rough first look in r²SCAN tried the charges +3, +2, +1 and 0. This one was taken as the lowest of those over part of the gap. It needn't be the stable one at a given Fermi level.", "definition": "The highest point of the lowest path that was found on which the guest can travel without end in at least one direction, counted from the defect's lowest form (a form is a relaxed local minimum), at a fixed charge and spin. As for diffusion in equilibrium, the path needn't pass through that form, though a guest that starts there has to get out of it first. The guest may take a host atom's site while that atom stays beside it (within 3.3 Å for the lowest form, unless the path has a lower one, and about 4.7 Å on the way, or 0.3 Å more in the larger cell). It leaves out the energy to form the defect, and any trapping at others.", "method": "Plane-wave PAW DFT in our DFT code, on the host's r²SCAN lattice, with the supercell fixed and all atoms free. Forms were relaxed from many starts and joined by climbing-image elastic bands, in r²SCAN at 420 eV, in 96 sites with one mean-value k-point. The search then went on from its low forms and hops in 324 sites with the Γ point. In all it took 208 relaxations and 126 bands in r²SCAN. r²SCAN's barrier is from single points on the deciding structures, at 520 eV with one mean-value k-point. HSE06's adds to each of those the change from r²SCAN to HSE06 in the 96-site cell, where both relaxed the forms and the bands. HSE06 had no search of its own. The number of unpaired electrons was held, and a path on which it changes could be lower. A charged cell has a uniform background, and no correction, which would nearly cancel in a barrier. There is no zero-point, thermal, spin–orbit or added dispersion term.", "known_errors": "Against measured barriers of interstitials, r²SCAN missed 13 in covalent semiconductors, mostly silicon, by 0.11 eV on average (at worst 0.75 too low); 5 of H, Li and He in TiO₂, SnO₂ and In₂O₃ by 0.42 eV on average (at worst 1.15 too low); and 10 loosely measured ones, most in nitrides, by 0.43 eV on average (at worst 1.15 too low). HSE06 did about as well. None was of a halogen or in HfO₂, ZrO₂ or Al₂O₃, and a measured barrier can include trapping or be along a harder direction. The search can miss a lower form or path. A second one, with other random starts and twice the effort, moved 3 of 97 barriers by over 0.1 eV. VASP, on the same structures, came within 0.02 eV of 18 r²SCAN barriers of closed-shell defects in hosts with a gap, on average, and 0.11 at worst.", "migration_barrier_eV": {"r2SCAN": 0.34, "HSE06": 0.38}, "r2SCAN_barrier_is_for_travel": "along [0 0 1]", "directions": {"about": "These are r²SCAN's as relaxed, and those by extent count from form A. Directions and planes are in the conventional cell, and stand for their equivalents, which together may span more dimensions than one path does. All but the lowest had a lighter search, and so are upper bounds.", "r2SCAN_barriers_by_extent_of_travel_eV": {"along [0 0 1]": 0.34, "in all three dimensions": 1.66}}, "path": {"about": "Structures and energies here are r²SCAN's as relaxed, before the final single points, and energies count from form A. A letter stands for all of a form's copies by symmetry, and a hop may be taken either way. Up to five of the lowest forms are listed, with those on the path. Other atoms than those named may lie well off their sites.", "forms": {"A": {"r2SCAN_energy_eV": 0.0, "is": "Fe between the sites. Nearest to the guest are 6 O at 1.91 to 2.08 Å."}, "B": {"r2SCAN_energy_eV": 0.69, "is": "Fe between the sites. Nearest to the guest are 5 O at 1.78 to 2.19 Å."}}, "hops": [{"hop": 1, "between": ["A", "A"], "largest_moves": "Fe by 1.5 Å", "r2SCAN_energies_along_it_eV": [0.0, 0.19, 0.34, 0.19, 0.0], "is_the_highest": true}], "a_sequence_of_hops_that_repeats": [1], "at_the_highest_saddle": "Nearest to the guest are 4 O at 1.86 to 1.92 Å."}, "other_spins_with_energies_over_this_lowest_form": [{"unpaired_electrons": 1, "lowest_form_eV": {"r2SCAN": 0.18, "HSE06": 0.52}, "top_of_its_path_eV": {"r2SCAN": 1.33, "HSE06": 1.77}}, {"unpaired_electrons": 3, "lowest_form_eV": {"r2SCAN_in_the_smaller_cell": 0.33}, "top_of_its_path_eV": {"r2SCAN_in_the_smaller_cell": 0.99}}], "r2SCAN_as_relaxed_by_sites_in_the_supercell_eV": {"96": 0.34, "324": 0.34, "96, for the larger cell's form and saddle": 0.34}, "structures": {"about": "The cells are the host's r²SCAN ones. The atoms are those within 4.5 Å of the guest, in Å from it, as r²SCAN relaxed them. The saddle needn't lie beside the lowest form.", "space_group": "I4_1/amd (141)", "conventional_cell_ang": [[6.624, 0.0, 0.0], [0.0, 6.624, 0.0], [0.0, 0.0, 5.988]], "supercell_ang": [[-9.935, 9.935, 8.982], [9.935, -9.935, 8.982], [9.935, 9.935, -8.982]], "lowest_form": ["Fe 0.00 0.00 0.00", "O 1.86 -0.33 0.30", "O -1.86 -0.33 -0.30", "O -0.42 1.60 1.13", "O 0.42 1.60 -1.14", "O -0.38 -1.38 1.51", "O 0.38 -1.38 -1.51", "Si -1.81 -1.65 0.75", "Si 1.81 -1.65 -0.75", "Zr 1.87 1.95 0.83", "Zr -1.87 1.95 -0.83", "O 1.69 0.57 2.63", "O -1.69 0.57 -2.64", "Si -1.67 1.74 2.24", "Si 1.67 1.74 -2.24", "Zr 1.75 -1.59 2.30", "Zr -1.75 -1.59 -2.31", "O 1.78 -2.79 0.36", "O -1.78 -2.79 -0.37", "O -2.87 1.82 1.14", "O 2.87 1.82 -1.15", "O -1.68 0.52 3.29", "O 1.68 0.52 -3.30", "O -2.89 -1.61 1.90", "O 2.89 -1.61 -1.91", "O 1.63 3.90 0.32", "O -1.63 3.90 -0.32", "O 1.68 3.01 2.68", "O -1.68 3.01 -2.69", "O 3.83 1.80 1.19", "O -3.83 1.80 -1.20", "O 0.43 -1.52 4.11", "O -0.43 -1.52 -4.11", "Si 1.67 1.76 3.75", "Zr -1.71 -1.54 3.83", "O 3.78 -1.53 1.84", "O -3.77 -1.53 -1.84", "Si -1.67 1.76 -3.76", "Zr 1.71 -1.54 -3.83"], "highest_saddle": ["Fe 0.00 0.00 0.00", "O 1.75 -0.43 0.48", "O -0.43 1.75 -0.48", "O -0.41 -1.63 -0.94", "O -1.63 -0.41 0.94", "O 1.56 0.46 -1.81", "O 0.46 1.56 1.81", "Si -1.79 -1.79 0.00", "Zr 1.93 1.93 0.00", "Si -1.74 1.73 -1.54", "Si 1.73 -1.74 1.54", "Zr 1.82 -1.76 -1.58", "Zr -1.76 1.82 1.58", "O -1.65 0.43 -2.49", "O 0.43 -1.65 2.49", "O 1.74 -2.87 0.39", "O -2.87 1.74 -0.39", "O -2.89 -1.72 -1.13", "O -1.72 -2.89 1.13", "Si 1.65 1.65 -2.96", "Si 1.65 1.65 2.96", "O 0.47 -1.64 -3.37", "O -1.64 0.47 3.37", "Zr -1.68 -1.65 -3.07", "Zr -1.65 -1.68 3.07", "O 1.74 2.91 -1.91", "O 2.91 1.74 1.91", "O 3.85 1.68 -0.44", "O 1.68 3.85 0.44", "O -1.68 2.92 -2.60", "O 2.92 -1.68 2.60", "O 3.80 -1.62 -1.08", "O -1.62 3.80 1.08", "O 0.43 1.68 -4.03", "O 1.68 0.43 4.03"]}, "warnings_in_any_run_including_those_set_aside": {"cutoff_below_recommended": "The cutoff of 420 eV is below the recommended 500 eV.", "changed_orbitals": "An atom's p, d or f electrons moved to other orbitals or atoms between two SCF runs.", "changed_spin": "The magnetic moment of an atom or the cell changed by 0.9 Bohr magnetons between two SCF runs.", "neb_end_point": "The last end point is at least 0.456 eV higher than another geometry on the same side of the energy maximum, so the barrier from this end point is underestimated.", "neb_electronic_states": "The barrier may be based on energies from two different electronic states.", "lost_moment": "An atom or the cell lost its initial magnetic moment."}, "run_times": ["a first look at one charge, with several r²SCAN relaxations side by side, in our DFT code (97 atoms): 656 s on 16 vCPUs (AMD EPYC).", "a stretch of the search, which is many r²SCAN relaxations and elastic bands, in our DFT code, 7 runs (97 atoms): 763 to 6,718 s each on 16 vCPUs (AMD EPYC).", "r²SCAN single point, in our DFT code, 10 runs (97 atoms): 17 to 84 s each on 16 vCPUs (AMD EPYC).", "a stretch of the search, which is many r²SCAN relaxations and elastic bands, in our DFT code, 2 runs (325 atoms): 2,061 to 2,920 s each on 32 vCPUs (AMD EPYC, Intel Xeon).", "r²SCAN single point, at the higher cutoff and on the finer mesh, in our DFT code, 4 runs (325 atoms): 187 to 345 s each on 16 vCPUs (AMD EPYC).", "relaxations in r²SCAN and then in HSE06, in our DFT code, 2 runs (97 atoms): 156 to 282 s each on 16 vCPUs (AMD EPYC).", "elastic bands in r²SCAN and then in HSE06, with their ends' relaxations, in our DFT code, 2 runs (97 atoms): 581 to 1,139 s each on 16 vCPUs (AMD EPYC).", "HSE06 single point, in our DFT code, 2 runs (97 atoms): 116 to 146 s each on 16 vCPUs (AMD EPYC)."]}